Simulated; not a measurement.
{"formula": "EuS", "space_group": "Fm-3m", "property": "surface energy and work function", "of": {"face": "(1 1 0)", "termination": "half a plane of EuS, with EuS at 2.06 Å beneath it as cut"}, "method": {"name": "r²SCAN+rVV10 on a slab", "program": "dft", "known_error": "In our r²SCAN tests on four faces of Fe and Ni, work functions were 0.25 to 1.0 eV too low, and Fe's mean surface energy matched measurement; other magnets' are untested."}, "notes": ["The slab was started in the crystal's magnetic order, and no other was tried at the face.", "The surface stress is rough: in our test on one face of a metal, it went from 0.8 to 1.9 N/m with the mesh and the thickness.", "The moments are sizes, for each element's outermost atoms, however deep those lie. Each is within a sphere whose radius is about 0.4 of its atom's shortest bond, so a change in that bond at the face changes the value by that alone.", "The cut leaves half of one plane on each side, and a face that ends in a whole plane can have very different values.", "The cut breaks 16.6 Eu–S (2.92 Å) bonds per nm², for the two new faces together.", "The slab is bare and stoichiometric. A learned potential (PET-OMat) chose its cut and starting positions, from which r²SCAN+rVV10 relaxed it. A reconstruction may have been missed, and no other thickness was tried.", "The remaining notes are on the crystal's structure and ground state.", "r²SCAN can make the volume of a compound of divalent Eu 5% too small."], "caution": "The crystal's structure or ground state is in some doubt; see the notes after the results.", "values": {"surface_energy_J_per_m2": 1.01, "work_function_eV": 2.4, "tensile_surface_stress_averaged_over_directions_N_per_m": 0.3, "outer_atoms_move_out_from_slab_middle_A": {"Eu": -0.15, "S": -0.04}, "moment_within_spheres_of_topmost_atoms_μB": {"Eu": 6.81}, "their_moment_within_spheres_in_the_crystal_μB": {"Eu": 6.77}}, "measured": ["Measured on EuS (cubic, Fm-3m): work function 3.3 eV."], "structure": {"cell": {"a": 5.835}, "sites": [["Eu", "4a", 0, 0, 0], ["S", "4b", 0.5, 0.5, 0.5]], "relaxed_in": "r²SCAN+rVV10", "starting_structure": "a measured one from the Crystallography Open Database", "slab": {"atoms": 28, "thickness_A": 14.4, "surface_cell": {"a": 5.83, "b": 8.25, "gamma": 90.0}}}, "ground_state": {"method": "r²SCAN+rVV10", "program": "dft", "energy_above_hull_meV_per_atom": 0, "magnetic_order": "ferromagnetic"}, "notes_on_the_results": {"notes": ["Another cut of this face gives 1.16 J/m².", "The remaining notes are on the crystal's structure and ground state.", "Its volume ends 7% smaller than in the measured structure from which it began, which is beyond the usual error.", "r²SCAN puts europium's filled 4f states too high, which often closes a gap, and then makes its magnetic order unreliable. In that functional the crystal's electrons nearly fill whole bands, so the real one may well be a semiconductor.", "r²SCAN+rVV10 can choose the wrong magnetic order in a metal."]}, "run_times": {"this_property": ["The learned potential PET-OMat, first guess at the structure, which DFT may not use (2 atoms): 7 s on 4 vCPUs (Intel Xeon).", "The learned potential PET-OMat, screening and relaxations of candidate slabs, 3 runs (at most 96 atoms): from 15 s (1 face) to 36 s (7 faces) on 16 vCPUs, summing to 67 s.", "r²SCAN+rVV10 relaxation in a fixed cell, 4 runs (spin-polarised, cell with vacuum): from 15 s (10 atoms, 81 k-points, 3 steps) to 66 s (28 atoms, 35 k-points, 4 steps) on 16 vCPUs, summing to 2.5 min.", "r²SCAN+rVV10 single point, 6 runs (spin-polarised): from 15 s (10 atoms, 196 k-points, cell with vacuum) to 1.8 min (28 atoms, 70 k-points, cell with vacuum) on 16 vCPUs (AMD EPYC), summing to 4.8 min.", "r²SCAN+rVV10 single point, 2 runs (2 atoms, spin-polarised): 43 s (4,508 k-points) and 1.9 min (4,480 k-points) on 4 vCPUs (Intel Xeon).", "Together these used 2.4 vCPU-hours.", "These runs were for 4 cuts of its faces together."]}}